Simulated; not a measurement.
{"formula": "MgScAlO4", "space_group": "R3m", "property": "surface energy and band edges", "of": {"face": "(1 0 -1 7)", "terminations": ["O, with Sc (out of ScO) at 0.10 Å, O at 0.20 Å, Al (out of MgAl) at 1.15 Å and O at 1.89 Å beneath it as cut", "Mg (out of MgAl), with O (out of ScO) at 1.07 Å and O at 1.48 Å beneath it as cut"]}, "method": {"name": "r²SCAN on a slab", "program": "dft"}, "notes": ["The cut isn't flat, but goes round some atoms.", "The cut breaks 8.8 Mg–O (1.95 to 1.98 Å), 5.9 Sc–O (2.13 Å) and 2.9 Al–O (1.87 Å) bonds per nm², for the two new faces together.", "The slab's two sides differ, so its energy and stress are their means, and any pair of numbers is in the order of the terminations.", "The slab is bare and stoichiometric. A learned potential (PET-OMat) chose its cut.", "The remaining notes are on the crystal's structure and ground state.", "The gap in r²SCAN is typically 20 to 30% too narrow, by our tests."], "caution": "Some of these results are doubtful; see the notes after them.", "values": {"mean_surface_energy_J_per_m2": null, "ionisation_energy_eV": null, "electron_affinity_eV": null}, "structure": {"cell": {"a": 3.241, "c": 24.816}, "sites": [["Mg", "3a", 0, 0, 0], ["Sc", "3a", 0, 0, 0.2125], ["Al", "3a", 0, 0, 0.4301], ["O", "3a", 0, 0, 0.0959], ["O", "3a", 0, 0, 0.355], ["O", "3a", 0, 0, 0.5046], ["O", "3a", 0, 0, 0.9203]], "relaxed_in": "r²SCAN", "starting_structure": "a calculated one from the Materials Project", "slab": {"atoms": 56, "thickness_A": 17.6, "surface_cell": {"a": 3.24, "b": 10.67, "gamma": 98.7}}}, "ground_state": {"method": "r²SCAN", "program": "dft", "energy_above_hull_meV_per_atom": 54, "magnetic_order": "none"}, "notes_on_the_results": {"notes": ["As cut, the slab has an electric field inside, from a polar cut or from charge that passes between its sides, and it wasn't relaxed. Another termination of this face needn't have one. Such a field tilts a slab's levels, and makes its energy depend on its thickness. So its figures are unreliable, and none is given as a value."], "on_the_method": {"known_error": "None applies, since it gives no value."}}, "run_times": {"this_property": ["The learned potential PET-OMat, first guess at the structure, which DFT may not use (7 atoms): 7 s on 4 vCPUs (Intel Xeon).", "The learned potential PET-OMat, screening and relaxations of candidate slabs, 6 runs (at most 128 atoms): from 44 s (1 face) to 4.2 min (13 faces) on 16 vCPUs, summing to 10 min.", "r²SCAN single point, 17 runs: from 24 s (42 atoms, 21 k-points, cell with vacuum) to 3.0 min (56 atoms, 102 k-points, cell with vacuum) on 16 vCPUs (Intel Xeon), summing to 22 min.", "r²SCAN single point, 10 runs: from 10 s (7 atoms, 154 k-points) to 3.5 min (7 atoms, 3,060 k-points) on 4 vCPUs (Intel Xeon), summing to 14 min.", "r²SCAN single point, 3 runs (7 atoms): from 9 s (180 k-points) to 11 s (189 k-points) on 4 vCPUs, summing to 30 s.", "r²SCAN relaxation in a fixed cell, 2 runs (6 k-points, cell with vacuum): 32 s (77 atoms, 6 steps) and 36 s (49 atoms, 5 steps) on 16 vCPUs (Intel Xeon).", "r²SCAN single point with band energies (77 atoms, 12 k-points, bands at 29 k-points, cell with vacuum): 1.9 min on 16 vCPUs (Intel Xeon).", "r²SCAN single point with band energies (7 atoms, 100 k-points, bands at 1 k-point): 5 s on 4 vCPUs (Intel Xeon).", "HSE06 single point with band energies (7 atoms, 100 k-points, bands at 4 k-points): 17 s on 16 vCPUs (Intel Xeon).", "HSE06 single point (49 atoms, 6 k-points, cell with vacuum): 58 s on 16 vCPUs (Intel Xeon).", "Together these used 11 vCPU-hours.", "These runs were for 8 cuts of its faces together."]}}